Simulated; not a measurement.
{"formula": "SrSnS2", "space_group": "Cm", "property": "effective masses", "method": {"name": "r²SCAN+rVV10 without spin–orbit coupling or phonons, as the bare bands' conductivity masses, averaged over each edge's carriers at 300 K", "program": "The DFT code and BoltzTraP2 26.3.1", "known_error": "In our tests against HSE06 with spin–orbit coupling, r²SCAN's mean masses were 8% off for the electrons of 12 semiconductors and 13% off for the holes of nine, which were mostly too light."}, "notes": ["A carrier's mass is the harmonic mean over directions.", "The distance to the next band is the least at one k-point, among the states within 0.1 eV of the edge.", "Coordinates of k are in the reciprocal axes of the conventional cell."], "caution": "The crystal's structure or ground state is in some doubt; see the notes after the results.", "structure": {"cell": {"a": 5.958, "b": 5.909, "c": 5.965, "beta": 95.07}, "sites": [["Sr", "2a", 0, 0, 0], ["Sn", "2a", 0.517, 0, 0.4958], ["S", "2a", 0.0749, 0, 0.5029], ["S", "2a", 0.5035, 0, 0.06]], "relaxed_in": "r²SCAN+rVV10", "starting_structure": "a calculated one from the Alexandria database"}, "values": {"electron_mass_mₑ": 0.2, "electron_masses_by_direction_mₑ": {"along b": 0.11, "at 5° from the normal to the bc plane": 0.21, "at 5° from c": 0.77}, "electron_density_of_states_mass_mₑ": 0.41, "effective_density_of_conduction_states_at_300_K_per_cm3": 6.7e+18, "conduction_bottom_at": "zone-boundary point k = (0.5, 0.5, −0.5)", "distance_to_the_next_conduction_band_eV": 0.67, "hole_mass_mₑ": 0.18, "hole_masses_by_direction_mₑ": {"along b": 0.12, "at 5° from [101]": 0.2, "at 5° from [10−1]": 0.32}, "hole_density_of_states_mass_mₑ": 0.29, "effective_density_of_valence_states_at_300_K_per_cm3": 3.9e+18, "valence_top_at": "zone-boundary point k = (0.5, 0.5, −0.5)", "distance_to_the_next_valence_band_eV": 2.49}, "ground_state": {"method": "r²SCAN+rVV10", "program": "dft", "energy_above_hull_meV_per_atom": 30, "magnetic_order": "none"}, "notes_on_the_results": {"notes": ["The remaining notes are on the crystal's structure and ground state.", "The crystal lies 30 meV per atom above another structure of this formula, one built by analogy with a form of BaSnS₂, in space group P2_1/c.", "At its size, the gap in r²SCAN+rVV10 is typically 20 to 40% too narrow, by our tests, and can be under half the real one."]}, "run_times": {"this_property": ["r²SCAN+rVV10 single point with band energies, 3 runs (4 atoms, 256 k-points): from 15 s (bands at 141 k-points) to 20 s (bands at 228 k-points) on 4 vCPUs (AMD EPYC), summing to 51 s.", "r²SCAN+rVV10 single point with band energies, 2 runs (4 atoms, 256 k-points, bands at 320 k-points): 6 to 7 s each on 16 vCPUs (AMD EPYC).", "BoltzTraP2, band interpolation and Boltzmann transport (4 atoms, 2 bands, 607 irreducible k-points): 11 s on 4 vCPUs (AMD EPYC).", "Together these used 7.6 vCPU-minutes."]}}